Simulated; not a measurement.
{"formula": "CaTiO3", "space_group": "Pm-3m", "property": "relaxed structure and ground state", "method": {"name": "rev-vdW-DF2", "program": "VASP 6.6.1", "in_general": "The crystal is relaxed with density functional theory in VASP, a plane-wave PAW code, using rev-vdW-DF2, a nonlocal van der Waals functional, with spin. DFT starts from a learned potential's guess (PET-MAD or PET-OMat) where that lies near the starting structure, and from the starting structure too where the guess goes far. A few collinear magnetic orders are tried wherever a moment survives, and the relaxation keeps the starting symmetry unless such an order lowers it. All this is at 0 K, for perfectly ordered crystals, without zero-point energy, spin–orbit coupling or a Hubbard U. VASP gives the energies, forces and stresses, and our own optimiser moves the atoms and the cell, with the stress corrected for the finite cutoff."}, "values": {"volume_Å3_per_atom": 11.49, "density_g_per_cm3": 3.93, "formation_energy_eV_per_atom": -3.296, "band_gap_eV": 1.9, "least_direct_gap_eV": 2.35, "magnetic_order": "none"}, "structure": {"cell": {"a": 3.859}, "sites": [["Ca", "1a", 0, 0, 0], ["Ti", "1b", 0.5, 0.5, 0.5], ["O", "3c", 0, 0.5, 0.5]], "relaxed_in": "rev-vdW-DF2", "starting_structure": "a calculated one from the Materials Project", "before_relaxation": {"space_group": "Pm-3m", "cell": {"a": 3.889}, "sites": [["Ca", "1a", 0, 0, 0], ["Ti", "1b", 0.5, 0.5, 0.5], ["O", "3c", 0, 0.5, 0.5]]}}, "notes_on_the_results": {"notes": ["Relaxed CaTiO₃: space group Pm-3m, 5 atoms in the primitive cell, 11.49 Å³ per atom, 3.93 g/cm³", "Neighbours: Ca has 12 O at 2.73 Å [CaO₁₂ cuboctahedron]. Ti has 6 O at 1.93 Å [TiO₆ octahedron]. O has 2 Ti at 1.93 Å (180° apart) and 4 Ca at 2.73 Å. The shortest Ca–Ti distance is 3.34 Å, Ca–Ca 3.86 Å and Ti–Ti 3.86 Å.", "Formation energy: −3.296 eV per atom, from fcc Ca (space group Fm-3m), ω-Ti (space group P6/mmm; rev-vdW-DF2 puts this form 11 meV per atom lower than hcp Ti) and O₂ molecules.", "Magnetism: no moments survive from a start with parallel spins.", "Band gap (rev-vdW-DF2): 1.90 eV, indirect, from R to Γ. The least direct gap is 2.35 eV, at Γ."], "on_the_method": {"caveats": ["At room temperature the crystal is orthorhombic, so a measurement may be of that form and not of this one."]}}, "run_times": {"this_calculation": ["VASP, rev-vdW-DF2 single point, 2 runs (5 atoms): 22 s (5×5×5 k-mesh, spin-polarised, light settings) and 23 s (500 k-points) on 16 vCPUs (AMD EPYC).", "The learned potential PET-OMat, finite-difference Hessian to precondition DFT's relaxation (5 atoms): 8 s on 4 vCPUs (AMD EPYC).", "VASP, rev-vdW-DF2 relaxation (5 atoms, 5×5×5 k-mesh, 3 steps): 42 s on 16 vCPUs (Intel Xeon).", "VASP, rev-vdW-DF2 single point with band energies (5 atoms, 256 k-points, bands at 49 k-points): 44 s on 16 vCPUs (Intel Xeon).", "Together these used 35 vCPU-minutes."]}}